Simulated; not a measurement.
{"what": "The passage of one Y atom through graphene with a four-atom hole (one C and its three neighbours).", "series": ["Metals through graphene with a four-atom hole (one C and its three neighbours) (the metal changes)", "Y through openings in graphene (the opening changes)"], "method": "Plane-wave PAW DFT in our DFT code, with a smooth cutoff about 390 eV, Gaussian smearing of 0.05 eV, a dipole correction and a search for lower electronic states at each minimum and top. Structures, and every value that names no other method, are from r²SCAN+rVV10 on a shifted 2×2 k-mesh, at its own lattice constant. The values of HSE06+rVV10, rev-vdW-DF2, RPBE are single points at those structures, and not their own minima or saddles. HSE06's rVV10 has our DFT code's own fitted damping. RPBE has no dispersion. Each value under energies includes the change that r²SCAN+rVV10 gave on a shifted 4×4 k-mesh. The periodic cell is neutral, with one guest, and the sheet free-standing, with no substrate, metal film or field. Energies are static, with no zero-point or thermal terms, and with collinear spin and no spin–orbit coupling.", "search": "The learned potential PET-MAD-S 1.6 proposed the structures: it dropped the atom on up to ten spots of each face (or of one, where they're alike) and put it at 16 random places in the sheet, all within 3.0 Å of the defect's middle, and relaxed 7 ways through, of which 1 had its minima relaxed in DFT. The minima and tops given here were then relaxed in r²SCAN+rVV10, with every atom free and the cell fixed, the tops by a climbing elastic band. The atom was also dropped into the widest channel in r²SCAN+rVV10 itself. The path is the lowest over all those hops, which may be joined through copies by symmetry. Hops that looked far lower than the highest weren't climbed. No path was tried on which the atom stays behind in place of one of the sheet's, so a lower route may exist. The landings and the path were chosen on the coarser k-mesh. In choosing the deepest minimum, one more within 0.15 eV of the lowest was also compared on the finer one.", "lab_check": "The barriers are unchecked, as we found no measured one for a metal's passage through a known opening. Against related measurements, mostly on supported sheets or bulk crystals, r²SCAN+rVV10 missed two of our marks. Taking a top under the free atom's energy plus 0.3 eV as passable, it gave 4 of 5 reported outcomes (3 of them inferred with DFT's help), but not the only one that was blocked, Au at bilayer silica. For K on graphene it gave a binding 46% (0.46 eV) stronger, and a height just over 7% lower, than those on graphite, against marks of 25% and 7%. It met our marks on 6 bond lengths in graphene's holes (1.2% off on average; 4 are EXAFS fits of N-doped carbon powders) and on adatoms' sites and magnetism (5 of 6 right, but not Co's site).", "known_errors": "The search can miss a lower path or minimum. A second one, with other random starts and twice the effort, moved 5 of 58 random cases' barriers by over 0.1 eV: one down by 0.4 eV (53%), and four up by 8 to 14%. Another learned potential led DFT to a barrier over 0.1 eV lower in 2 of 27 (by 4 to 5%), and to such a deeper minimum in 1 of 28 (by 7% of its binding). Cells about twice as large moved 10 barriers by 0.05 eV on average (1.5% of their mean, but 45% of the smallest), and their binding energies by up to 7%, though the cases that depend most on the k-mesh weren't among them. In 4 cases VASP, on the same structures, differed by up to 0.02 eV in the barrier (at most 8%) and up to 0.13 eV in the binding energy (29% of that one).", "definitions": "A minimum counts if the guest has pulled none of the sheet's atoms from its place and lies within 3.8 Å of the defect's axis, or else only where no other was found. A landing is the lowest such one that an atom dropped from that side relaxed into, which can lie within the sheet, or at which the proposed paths stopped at over 0.5 Å from the middle on that side, if the way from there has the same top. A barrier is the path's top over that landing, so it leaves out the energy to get away again afterwards. The binding energy is the free atom's and the empty sheet's, less that of the deepest minimum that counts, which needn't lie on the path. A height is over the sheet's middle plane, as that lies about the atom. The solid metal is hcp Y.", "empty_sheet": {"cell": "C68", "unstrained_lattice_constant_A": 2.455, "faces_are_alike": true, "widest_straight_channel_radius_to_the_nuclei_A": 2.25, "buckling_A": 0.0, "cell_moment_muB": {"r²SCAN+rVV10": 1.0, "HSE06+rVV10": 1.0, "rev-vdW-DF2": 0.0, "RPBE": 0.0}, "about_the_moments": "On the finer k-mesh r²SCAN+rVV10 gives the cell 1.23 μB, so these moments, and the splitting of any levels, come partly from the coarser one.", "work_function_of_the_upper_face_eV": 4.83, "about": "This is the lowest form that was found from starts near the plain cut. One whose atoms have hopped to other sites could be lower.", "largest_move_as_the_opening_relaxed_A": 0.43}, "free_atom_moment_muB": {"r²SCAN+rVV10": 1.0, "HSE06+rVV10": 1.0, "rev-vdW-DF2": 1.0, "RPBE": 1.0}, "outcome": "A trap lies on the path, out of which the atom has to climb about 0.9 eV in r²SCAN+rVV10, more than the barrier from above. In r²SCAN+rVV10 the opening holds the atom 4.2 eV more tightly than the perfect sheet does, so getting away costs more than passing.", "energies": {"barrier_from_above_eV": {"r²SCAN+rVV10": 0.12, "HSE06+rVV10": 0.2, "rev-vdW-DF2": 0.12, "RPBE": 0.22}, "binding_energy_eV": {"r²SCAN+rVV10": 5.93, "HSE06+rVV10": 5.9, "rev-vdW-DF2": 5.18, "RPBE": 4.16}, "top_over_the_free_atom_eV": {"r²SCAN+rVV10": -4.89, "HSE06+rVV10": -4.85, "rev-vdW-DF2": -4.43, "RPBE": -3.55}, "top_over_the_deepest_minimum_eV": {"r²SCAN+rVV10": 1.04, "HSE06+rVV10": 1.05, "rev-vdW-DF2": 0.76, "RPBE": 0.61}, "deepest_minimum_over_the_solid_metal_eV": {"r²SCAN+rVV10": -1.59}, "top_over_the_solid_metal_eV": {"r²SCAN+rVV10": -0.55}, "deepest_minimum_over_an_adatom_on_the_perfect_sheet_eV": {"r²SCAN+rVV10": -4.18, "HSE06+rVV10": -4.21, "rev-vdW-DF2": -3.49, "RPBE": -3.21}, "top_over_an_adatom_on_the_perfect_sheet_eV": {"r²SCAN+rVV10": -3.14, "HSE06+rVV10": -3.16, "rev-vdW-DF2": -2.73, "RPBE": -2.6}}, "agreement": {"barrier_from_above": "The 4 functionals span 0.10 eV (83% of r²SCAN+rVV10's value), and agree on the sign.", "binding_energy": "The 4 functionals span 1.77 eV (30% of r²SCAN+rVV10's value), and agree on the sign.", "top_over_the_free_atom": "The 4 functionals span 1.34 eV (27% of r²SCAN+rVV10's value), and agree on the sign."}, "landing_from_above": {"height_A": 1.17, "nearest_neighbours_A": {"C": [2.56, 2.57, 2.57, 2.57, 2.57, 2.57, 2.73, 2.73, 2.73]}, "guest_hirshfeld_moment_muB": 0.81, "guest_bader_charge_e": 1.5, "largest_move_of_a_sheet_atom_A": 0.07, "cell_moment_muB": {"r²SCAN+rVV10": 1.0, "HSE06+rVV10": 1.0, "rev-vdW-DF2": 0.98, "RPBE": 0.99}, "work_function_of_the_upper_face_eV": 3.8}, "deepest_minimum": {"height_A": 0.44, "nearest_neighbours_A": {"C": [2.33, 2.38, 2.41, 2.49, 2.61, 2.63, 2.7, 2.77, 2.83]}, "guest_hirshfeld_moment_muB": 0.12, "guest_bader_charge_e": 1.98, "sheet_bonds_opened": ["C–C from 1.73 to 2.56 Å", "C–C from 1.74 to 2.52 Å"], "largest_move_of_a_sheet_atom_A": 0.67, "cell_moment_muB": {"r²SCAN+rVV10": 1.0, "HSE06+rVV10": 1.0, "rev-vdW-DF2": 1.0, "RPBE": 1.0}, "work_function_of_the_upper_face_eV": 4.06}, "top_of_the_path": {"height_A": 1.02, "nearest_neighbours_A": {"C": [2.44, 2.52, 2.52, 2.56, 2.57, 2.58, 2.69, 2.72, 2.75]}, "guest_hirshfeld_moment_muB": 0.68, "guest_bader_charge_e": 1.6, "largest_move_of_a_sheet_atom_A": 0.2, "cell_moment_muB": {"r²SCAN+rVV10": 1.0, "HSE06+rVV10": 1.0, "rev-vdW-DF2": 1.0, "RPBE": 1.0}, "work_function_of_the_upper_face_eV": 3.72, "energy_of_bending_the_sheet_alone_eV": 0.42}, "path": {"about": "From above to below, in r²SCAN+rVV10, without the finer mesh. Energies count from the landing from above, and the images' include the smearing's entropy.", "steps": [{"minimum_eV": 0.0, "height_A": 1.17, "nearest_neighbours_A": {"C": [2.56, 2.57, 2.57, 2.57, 2.57, 2.57, 2.73, 2.73, 2.73]}}, {"hop": "climbed", "top_eV": 0.12, "images_height_A": [1.17, 1.02, 0.34, -0.5, -1.17], "images_eV": [0.0, 0.12, -0.83, -0.82, 0.0], "images_cell_moment_muB": [1.0, 1.0, 1.0, 1.0, 1.0], "its_dips_relaxed": [{"minimum_eV": -0.91, "height_A": 0.44, "nearest_neighbours_A": {"C": [2.33, 2.38, 2.41, 2.49, 2.61, 2.63, 2.7, 2.77, 2.83]}}]}, {"minimum_eV": 0.0, "height_A": -1.17, "nearest_neighbours_A": {"C": [2.56, 2.57, 2.57, 2.57, 2.57, 2.57, 2.73, 2.73, 2.73]}}], "crosses_this_far_from_the_axis_A": 0.2}, "structures": {"about": "Cartesian positions in Å, from r²SCAN+rVV10, of the guest and of 24 of the sheet's atoms about its way.", "cell": [[14.728, 0.0, 0.0], [-7.364, 12.755, 0.0], [0.0, 0.0, 14.0]], "empty": ["C -0.87 2.08 0.00", "C -1.16 3.49 0.00", "C 2.44 -4.18 0.00", "C 1.37 -1.79 0.00", "C 2.44 -2.75 0.00", "C 2.23 -0.29 0.00", "C 3.61 -0.74 0.00", "C 0.87 2.08 0.00", "C 2.08 1.20 0.00", "C 0.00 4.28 0.00", "C 1.16 3.49 0.00", "C 3.71 -2.14 0.00", "C 4.84 -0.02 0.00", "C 3.50 2.02 0.00", "C -3.61 -0.74 0.00", "C -2.44 -4.19 0.00", "C -3.71 -2.14 0.00", "C -2.44 -2.76 0.00", "C -2.24 -0.28 0.00", "C -3.50 2.02 0.00", "C -2.09 1.21 0.00", "C 0.00 -4.04 0.00", "C -1.37 -1.79 0.00", "C 0.00 -2.41 0.00"], "landing_from_above": ["Y 0.00 0.00 1.15", "C -0.89 2.10 -0.03", "C -1.16 3.52 0.01", "C 2.44 -4.19 0.01", "C 1.37 -1.82 -0.03", "C 2.46 -2.77 0.01", "C 2.26 -0.28 -0.03", "C 3.63 -0.75 0.01", "C 0.89 2.10 -0.03", "C 2.12 1.23 -0.05", "C 0.00 4.29 0.01", "C 1.16 3.52 0.01", "C 3.72 -2.15 0.01", "C 4.85 -0.02 0.01", "C 3.51 2.03 -0.01", "C -3.63 -0.75 0.01", "C -2.44 -4.19 0.01", "C -3.72 -2.15 0.01", "C -2.46 -2.77 0.01", "C -2.26 -0.28 -0.03", "C -3.51 2.03 -0.01", "C -2.12 1.22 -0.05", "C 0.00 -4.06 -0.01", "C -1.37 -1.82 -0.03", "C 0.00 -2.45 -0.05"], "deepest_minimum": ["Y 0.04 -0.19 0.48", "C -0.92 2.19 -0.09", "C -1.16 3.58 -0.03", "C 2.45 -4.27 0.17", "C 1.24 -2.19 0.53", "C 2.44 -2.85 0.26", "C 2.33 -0.02 -0.27", "C 3.58 -0.69 -0.14", "C 0.93 2.19 -0.10", "C 2.24 1.38 -0.15", "C 0.00 4.36 -0.01", "C 1.16 3.58 -0.04", "C 3.64 -2.11 0.05", "C 4.84 0.00 -0.14", "C 3.55 2.11 -0.08", "C -3.60 -0.69 -0.11", "C -2.45 -4.28 0.12", "C -3.65 -2.12 0.01", "C -2.43 -2.85 0.17", "C -2.35 -0.02 -0.18", "C -3.55 2.11 -0.08", "C -2.23 1.38 -0.12", "C 0.00 -4.31 0.20", "C -1.23 -2.20 0.38", "C 0.00 -2.88 0.35"], "top_of_the_path": ["Y 0.06 -0.06 1.01", "C -0.89 2.11 -0.03", "C -1.16 3.52 0.01", "C 2.44 -4.21 0.03", "C 1.31 -1.95 0.10", "C 2.45 -2.79 0.05", "C 2.32 -0.16 -0.10", "C 3.63 -0.73 -0.05", "C 0.92 2.13 -0.01", "C 2.17 1.29 -0.05", "C 0.00 4.30 0.03", "C 1.17 3.54 0.03", "C 3.69 -2.13 0.00", "C 4.86 -0.01 -0.04", "C 3.54 2.06 0.00", "C -3.63 -0.75 -0.02", "C -2.45 -4.21 0.01", "C -3.72 -2.15 -0.01", "C -2.48 -2.78 0.01", "C -2.27 -0.27 -0.05", "C -3.51 2.03 -0.01", "C -2.12 1.23 -0.05", "C -0.02 -4.10 0.00", "C -1.37 -1.87 0.00", "C -0.03 -2.54 -0.02"]}, "run_times": ["relaxation with r²SCAN+rVV10 in our DFT code (2 atoms): 4 s on 8 vCPUs (AMD EPYC).", "starting structures, relaxed by the learned potential PET-MAD-S 1.6 (68 atoms): 57 s on 4 vCPUs (AMD EPYC).", "r²SCAN+rVV10 relaxations in our DFT code, with searches for lower electronic states, 23 runs (68 to 69 atoms): 73 to 388 s each on 16 vCPUs (AMD EPYC, Intel Xeon).", "a search for resting places and paths, by the learned potential PET-MAD-S 1.6 (69 atoms): 450 s on 8 vCPUs (AMD EPYC).", "r²SCAN+rVV10 climbing elastic band in our DFT code, with a search for lower electronic states at its top, 3 runs (69 atoms): 766 to 1,596 s each on 16 vCPUs (AMD EPYC).", "single points in our DFT code, with searches for lower electronic states, by r²SCAN+rVV10, rev-vdW-DF2, RPBE, 6 runs (1 to 69 atoms): 76 to 447 s each on 16 vCPUs (AMD EPYC, AMD EPYC 9755, Intel Xeon).", "HSE06+rVV10 single point in our DFT code, started from r²SCAN+rVV10's, with searches for lower electronic states, 5 runs (1 to 69 atoms): 21 to 44 s each on one H200.", "single points in our DFT code, with searches for lower electronic states, by r²SCAN+rVV10 (68 atoms): 109 s on 16 vCPUs (AMD EPYC).", "r²SCAN+rVV10 relaxation of the solid metal in our DFT code (2 atoms): 37 s on 8 vCPUs (AMD EPYC)."]}